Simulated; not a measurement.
{"formula": "La2GaGe3", "space_group": "Fmmm", "property": "Bader charges", "method": {"name": "r²SCAN, with Bader's analysis of the density", "program": "our DFT code", "known_error": "In our tests on over 100 crystals, our DFT code's and VASP's mean charges of an element differed by 0.01 e in the median, and by about 0.3 e at most, in perchlorates, where our DFT code's match a calculation with all the electrons."}, "notes": ["A Bader charge is not an oxidation state: in a salt it's usually smaller, and in an alloy it also counts how the atoms share the space.", "Our own script averages the atoms' charges, and gives any maximum of the density on a bond between two like atoms of a non-metal or metalloid to those atoms.", "Electrons between the atoms, as in an electride, count as an atom's unless the density has a maximum there."], "values": {"mean_charges_e": {"La": 1.45, "Ga": -0.42, "Ge": -0.82}, "mean_basin_volumes_Å3": {"La": 23.7, "Ga": 21.5, "Ge": 24.7}}, "structure": {"cell": {"a": 8.704, "b": 8.382, "c": 15.685}, "sites": [["La", "8f", 0.25, 0.25, 0.25], ["La", "8g", 0.2459, 0, 0], ["Ga", "8i", 0, 0, 0.3342], ["Ge", "8i", 0, 0, 0.1749], ["Ge", "16m", 0, 0.2503, 0.416]], "relaxed_in": "r²SCAN", "starting_structure": "a calculated one from the Alexandria database"}, "ground_state": {"method": "r²SCAN", "program": "our DFT code", "energy_above_hull_meV_per_atom": 56, "magnetic_order": "none"}, "run_times": {"this_property": ["Our DFT code, r²SCAN single point with Bader charges (12 atoms, 360 k-points): 19 s on 16 vCPUs (Intel Xeon)."]}}